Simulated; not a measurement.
{"formula": "AgTi2(AsO4)3", "space_group": "R-3c", "property": "band gap under pressure", "method": {"name": "r²SCAN, from cells of slightly less and more volume with the shape and atoms relaxed, at 0 K", "program": "dft", "known_error": "In our tests of r²SCAN on nine mostly stiff crystals without moments, the gap's dE/d ln V was on average 1.0 eV from the measured one and its dE/dP 7 meV per GPa, though a soft crystal's error per GPa can be many times that."}, "notes": ["The remaining notes are on the crystal's structure and ground state.", "r²SCAN puts Cu's and Ag's filled d levels too high, so such a compound's gap is typically 0.8 to 1.5 eV too narrow, and can close."], "caution": "Some of these results are doubtful; see the notes after them.", "structure": {"cell": {"a": 8.881, "c": 22.561}, "sites": [["Ag", "6b", 0, 0, 0], ["Ti", "12c", 0, 0, 0.1439], ["As", "18e", 0.2855, 0, 0.25], ["O", "36f", 0.0281, 0.1933, 0.1892], ["O", "36f", 0.0295, 0.1844, 0.9123]], "relaxed_in": "r²SCAN", "starting_structure": "a guess, made by putting other elements into another crystal's structure, and relaxing or resizing it with learned potentials"}, "values": {"gap_slope_with_pressure_meV_per_GPa": -28.2, "gap_slope_with_log_volume_eV": 3.41, "least_direct_gap_slope_with_log_volume_eV": 3.59, "hydrostatic_bulk_modulus_GPa": 121}, "ground_state": {"method": "r²SCAN", "program": "dft", "energy_above_hull_meV_per_atom": 0, "band_gap_eV": 2.15, "magnetic_order": "none"}, "notes_on_the_results": {"notes": ["With 2% less and more volume (steps of 0.02 in ln V), and the shape and atoms relaxed, the pressure changes by +2.54 and −2.29 GPa, which is a bulk modulus of 121 GPa. Each 1% of volume changes a by 0.30% and c by 0.39%.", "The r²SCAN gap changes by −67 meV when squeezed and by +69 meV when stretched, so dE/d ln V is 3.41 eV and dE/dP is −28.2 meV per GPa.", "The least direct gap changes by −71 meV when squeezed and by +72 meV when stretched, so its dE/d ln V is 3.59 eV and its dE/dP is −29.7 meV per GPa.", "Its elastic constants didn't settle whether the structure is mechanically stable, and these results are for it with its symmetry kept."]}, "run_times": {"this_property": ["r²SCAN relaxation in a fixed cell, 5 runs (36 atoms, 108 k-points): from 11 s (1 step) to 44 s (6 steps) on 16 vCPUs (AMD EPYC), summing to 2.4 min.", "r²SCAN single point with band energies, 3 runs (36 atoms, 25 k-points): from 13 s to 15 s (both of those: bands at 25 k-points) on 16 vCPUs (AMD EPYC), summing to 42 s.", "Together these used 50 vCPU-minutes."]}}